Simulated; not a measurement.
{"formula": "FrCeCdSe3", "space_group": "Cmcm", "property": "refractive index and optical absorption", "method": {"name": "r²SCAN+rVV10 by independent particles, moved to HSE06's gap, without excitons, local fields, phonons or spin–orbit coupling", "program": "dft", "known_error": "We have no test on magnets, and in our tests on 54 other crystals with direct gaps over 1.2 eV, it missed the refractive index measured below the gap by 3% on average."}, "notes": ["Spin–orbit coupling, which is left out, splits a partly filled f shell, and may change the gap and this spectrum markedly.", "The onsets share the error of HSE06's gap. We have no test on such magnets, and in our tests on 44 magnetic insulators of 3d metals HSE06 missed the measured gap by 0.7 eV on average.", "The remaining notes are on the crystal's structure and ground state.", "Nearly all the compounds of Fr from which the hull is built are copies of like elements' compounds, so a missing competing phase is likelier than usual.", "r²SCAN leaves the 4f electron of trivalent Ce at the Fermi level, which can make an insulator a metal. A partly filled 4f shell has several states in r²SCAN, and a calculation can end in one that is up to 0.1 eV per atom above the lowest.", "r²SCAN+rVV10 can choose the wrong magnetic order, or give one to a crystal that really has none."], "caution": "Some of these results are doubtful; see the notes after them.", "structure": {"cell": {"a": 4.401, "b": 16.034, "c": 11.435}, "sites": [["Fr", "4c", 0, 0.258, 0.25], ["Ce", "4a", 0, 0, 0], ["Cd", "4c", 0, 0.5408, 0.25], ["Se", "4c", 0, 0.9421, 0.25], ["Se", "8f", 0, 0.3786, 0.5518]], "relaxed_in": "r²SCAN+rVV10", "starting_structure": "a guess, made by putting other elements into another crystal's structure, with its cell estimated from like compounds, by learned potentials and a fit to DFT's volumes"}, "values": {"refractive_index_at_long_wavelengths": 2.13, "electronic_permittivity": 4.53, "refractive_index_at_589_nm": 2.2, "refractive_index_at_589_nm_by_polarisation": {"along a": 2.23, "along b": 2.13, "along c": 2.23}, "birefringence_at_long_wavelengths": 0.084, "birefringence_at_589_nm": 0.097, "abbe_number": 22, "onset_of_direct_absorption_at_1_per_μm_eV": 3.67, "onset_above_band_gap_eV": 0.66, "onset_of_direct_absorption_at_10_per_μm_eV": 4.65, "direct_absorption_at_589_nm_per_μm": 0, "efficiency_of_an_ideal_solar_cell_0.5_μm_thick_by_direct_absorption_percent": 1.1}, "ground_state": {"method": "r²SCAN+rVV10", "program": "dft", "energy_above_hull_meV_per_atom": 0, "magnetic_order": "antiferromagnetic"}, "notes_on_the_results": {"notes": ["Every transition is moved up by 1.91 eV, which makes the least direct gap 3.00 eV, as in HSE06. That is also its band gap.", "The transition across r²SCAN+rVV10's least direct gap is forbidden or nearly so: its Kane energy 2|p|²/m is under 0.01 eV. The first transition at that point whose mean Kane energy is 1 eV or more lies 2.56 eV higher.", "Direct absorption that is under 1 per μm, but can still matter in a thick piece, begins at the least direct gap of 3.00 eV.", "Some polarisation reaches 1 per μm at 3.03 eV, but from 3.08 to 3.60 eV none does, and only at 3.79 eV do they all. By axis, it is first reached at 3.03 eV along a, 3.73 eV along b and 3.61 eV along c. In between, the strongest absorption falls back to 0.01 per μm, at 3.18 eV.", "Up to 10 eV, the mean ε₂, smoothed by 0.1 eV, has a peak of 7.7 at 6.2 eV.", "Sunlight (AM1.5G) offers 1.8 mA/cm² above the band gap of 3.00 eV, of which a film 500 nm thick on a mirror, with no reflection at its front, absorbs 0.4. With only the radiative loss of a perfect absorber with that gap, a film's efficiency would be 1.1%. That is as uncertain as the absorption near the edge.", "The shift exceeds the gap that it corrects, so the strength of the absorption near the edge is uncertain. Where that absorption is strong, the index is uncertain too, even at long wavelengths. In a magnet one shift for all transitions is crude, and those within an ion's own shell, which colour many such crystals, are missing. r²SCAN+rVV10 misplaces the f levels of Ce, so the transitions from or to them are unreliable.", "A weaker band lies below the main absorption, and the onset at 1 per μm may be either's.", "The remaining notes are on the crystal's structure and ground state.", "Beside the open 4f shell of trivalent Ce, the gap in r²SCAN+rVV10 usually opens at the 4f levels, and one of this size was typically a third of HSE06's in our tests."]}, "run_times": {"this_property": ["HSE06 single point with band energies (24 atoms, 6 k-points, bands at 2 k-points, spin-polarised): 8.9 min on 32 vCPUs (Intel Xeon).", "r²SCAN+rVV10 single point with independent-particle optics, 2 runs (24 atoms, 72 k-points, spin-polarised): 5.2 min (1 k-point for the optics, 88 empty bands) and 94 min (186 empty bands, k·p interpolation between the k-points) on 16 vCPUs (Intel Xeon).", "Together these used 31 vCPU-hours."]}}